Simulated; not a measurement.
{"material": "BaZrO₃/Sr₀.₅Pb₀.₅Zr₀.₇₅Sn₀.₂₅O₃ on Sr₀.₅Pb₀.₅Zr₀.₇₅Sn₀.₂₅O₃(001)", "family": "junctions of perovskite oxides", "design": {"substrate": "Sr0.5Pb0.5Zr0.75Sn0.25O3", "face": "001", "first": "BaZrO3", "second": "Sr0.5Pb0.5Zr0.75Sn0.25O3"}, "junction": "BaZrO₃/Sr₀.₅Pb₀.₅Zr₀.₇₅Sn₀.₂₅O₃ on Sr₀.₅Pb₀.₅Zr₀.₇₅Sn₀.₂₅O₃(001)", "structure": "perovskite", "substrate": "Sr₀.₅Pb₀.₅Zr₀.₇₅Sn₀.₂₅O₃", "face": "(001)", "method": {"program": "dft", "version": "0.2.0 for most permittivities and relaxations of superlattices", "settings": "PAW at 520 eV. Each layer is relaxed in r²SCAN as a strained bulk crystal. Its band edges are those of a dielectric-dependent hybrid, which is PBE0 with its share of exact exchange set once to the inverse of the layer's electronic permittivity in r²SCAN. r²SCAN adds the shifts from a finer k-mesh and from spin–orbit coupling. The potentials at the atoms of an r²SCAN superlattice line up the two layers, whose middles are held while the interfaces relax, and the barriers are the mean of its two interfaces'."}, "check_against_measurements": {"summary": "The barrier for holes was compared with five measured junctions (Schafranek et al., 2011; Treske et al., 2015; Baniecki et al., 2017; Kim et al., 2019; Hoffmann et al., 2026), which are too few for a verdict. Two of the five are photoemission values that their authors think 0.3 and 0.4 eV too small, and two more junctions were left out since laboratories disagree. Its mean error was 0.58 eV in a value, more than the measured values' mean size of 0.34 eV, and 0.43 eV in a change between two junctions, which beats predicting no change (0.73 eV) only through one of the five. Two barriers calculated as 1.1 eV were measured as 0.16 and 0.30 eV, and one calculated as −0.54 eV as 0.15 eV. HSE06, which hadn't been chosen beforehand, did better on the same five, with 0.37 eV in a value and 0.16 eV in a change. The barrier for electrons did worse than predicting no change, with a mean error of 1.2 eV on six junctions, whose values were derived from valence offsets and gaps, or from tunnelling fits that their authors call underestimates (Kim et al., 2017 and 2019; Cho et al., 2021). Alloys and the gaps are unchecked.", "properties": {"barrier for holes": {"bar": "missed, with too few cases, an error in a change of 0.43 eV, against a bar of 0.35 and 0.73 for predicting no change, and an error in a value of 0.58 eV, against a bar of 0.17", "least_change_taken_as_resolved": "0.75 eV"}}, "failed": {"barrier for electrons": "an error in a change of 0.83 eV, against a bar of 0.13 and 0.27 for predicting no change"}}, "warnings": "An alloy is one small ordered cell, the interfaces are undoped, and the atoms don't vibrate. Whether a layer could be grown, or would relax its strain, separate or take another structure, is untested. Each bulk layer keeps a centre of inversion, so a ferroelectric is calculated unpolarised. The superlattice's free planes can polarise. In five junctions with a titanate, barring their moves in the plane changed the r²SCAN line-up by up to 0.05 eV. Relaxed in the DFT code's r²SCAN, eleven alloys' lattice constants lay from 0.1% below to 0.8% above the interpolated ones, so an alloy's strains can be out by that much. Two B cations in equal amounts are in rock-salt order, whose gap may be far from a random alloy's. The layers share an AO plane at one interface and a BO₂ plane at the other, and the barriers are the mean of the two. Those planes leave no charge even where the cations' valences differ, so any electron gas is left out.", "definitions": "The barrier for electrons is the second layer's conduction edge less the first's, and that for holes is the first's valence edge less the second's. Of the four methods, the last is the result, and the only one that the check against measurements speaks of. The substrate only sets the lattice in the plane. Strain is positive under tension, against a lattice that in an alloy is interpolated linearly between calculated ones.", "barriers_from_the_first_layer_into_the_second_eV": {"r²SCAN": {"electrons": 0.611, "holes": -0.747}, "HSE06": {"electrons": 0.617, "holes": -1.008}, "dielectric-dependent hybrid": {"electrons": 0.56, "holes": -1.085}, "that hybrid with spin–orbit coupling": {"electrons": 0.178, "holes": -1.091}}, "calculated_alignment": "staggered (type II)", "layers": [{"material": "BaZrO₃", "is_an_ordered_model_of_an_alloy": false, "strains_along_the_cell_vectors_in_the_plane_percent": [-2.35, -2.35], "principal_strains_in_the_plane_percent": [-2.35, -2.35], "strain_along_the_growth_percent": 1.58, "mean_bonds_A": {"Zr–O": 2.091}, "mean_B_O_B_angles_degrees": {"in the plane": 165.9, "across the plane": 180.0}, "electronic_permittivity_r2scan": 4.51, "share_of_exact_exchange": 0.222, "orbitals_of_the_edges_r2scan": {"valence": {"O 2p": 0.987, "Ba 5p": 0.005}, "conduction": {"O 2p": 0.011, "Zr 4d": 0.988}}, "gap_eV": {"r²SCAN": 3.834, "HSE06": 4.813, "dielectric-dependent hybrid": 5.311, "that hybrid with spin–orbit coupling": 5.285}, "structure_before_relaxing_A": {"symbols": ["O", "O", "O", "O", "O", "O", "O", "O", "O", "O", "O", "O", "Zr", "Zr", "Zr", "Zr", "Ba", "Ba", "Ba", "Ba"], "cell": [[5.807, 0.0, 0.0], [0.0, 5.807, 0.0], [0.0, 0.0, 8.531073]], "positions": [[1.306575, 1.596925, -0.213285], [4.210075, 1.306575, 0.213285], [1.596925, 4.500425, -0.213285], [4.500425, 4.210075, 0.213285], [0.290339, 0.0, 2.132768], [2.613161, 2.9035, 2.132768], [1.596925, 1.306575, 4.478822], [4.500425, 1.596925, 4.052251], [1.306575, 4.210075, 4.478822], [4.210075, 4.500425, 4.052251], [-0.290339, 0.0, 6.398305], [3.193839, 2.9035, 6.398305], [0.0, 0.0, 0.0], [2.9035, 2.9035, 0.0], [0.0, 0.0, 4.265537], [2.9035, 2.9035, 4.265537], [2.9035, 0.0, 2.132768], [0.0, 2.9035, 2.132768], [2.9035, 0.0, 6.398305], [0.0, 2.9035, 6.398305]]}, "structure_after_relaxing_A": {"symbols": ["O", "O", "O", "O", "O", "O", "O", "O", "O", "O", "O", "O", "Zr", "Zr", "Zr", "Zr", "Ba", "Ba", "Ba", "Ba"], "cell": [[5.807, 0.0, 0.0], [0.0, 5.807, 0.0], [0.0, -2.2e-05, 8.542996]], "positions": [[1.272384, 1.63111, 8.543069], [4.175884, 1.272368, -7.3e-05], [1.631116, 4.53461, 8.543069], [4.534616, 4.175868, -7.3e-05], [9e-05, -5e-06, 2.135749], [2.90341, 2.903495, 2.135749], [1.631116, 1.272357, 4.271426], [4.534616, 1.631121, 4.271571], [1.272384, 4.175857, 4.271426], [4.175884, 4.534621, 4.271571], [5.80691, -1.6e-05, 6.407247], [2.90359, 2.903484, 6.407247], [0.0, -0.0, 0.0], [2.9035, 2.9035, -0.0], [-0.0, -1.1e-05, 4.271498], [2.9035, 2.903489, 4.271498], [2.903546, -5e-06, 2.135749], [-4.6e-05, 2.903495, 2.135749], [2.903454, -1.6e-05, 6.407247], [4.6e-05, 2.903484, 6.407247]]}}, {"material": "Sr₀.₅Pb₀.₅Zr₀.₇₅Sn₀.₂₅O₃", "is_an_ordered_model_of_an_alloy": true, "strains_along_the_cell_vectors_in_the_plane_percent": [0.0, 0.0], "principal_strains_in_the_plane_percent": [0.0, 0.0], "strain_along_the_growth_percent": -0.02, "mean_bonds_A": {"Zr–O": 2.099, "Sn–O": 2.072}, "mean_B_O_B_angles_degrees": {"in the plane": 157.8, "across the plane": 157.8}, "electronic_permittivity_r2scan": 4.91, "share_of_exact_exchange": 0.204, "orbitals_of_the_edges_r2scan": {"valence": {"O 2p": 0.76, "Pb 6s": 0.23}, "conduction": {"O 2s": 0.009, "O 2p": 0.021, "Zr 4d": 0.925, "Sn 5s": 0.007, "Pb 6p": 0.035}}, "gap_eV": {"r²SCAN": 3.698, "HSE06": 4.423, "dielectric-dependent hybrid": 4.785, "that hybrid with spin–orbit coupling": 4.372}, "structure_before_relaxing_A": {"symbols": ["O", "O", "O", "O", "O", "O", "O", "O", "O", "O", "O", "O", "Zr", "Zr", "Zr", "Sn", "Sr", "Pb", "Sr", "Pb"], "cell": [[5.807, 0.0, 0.0], [0.0, 5.807, 0.0], [0.0, 0.0, 8.212]], "positions": [[1.306575, 1.596925, -0.205308], [4.210075, 1.306575, 0.205308], [1.596925, 4.500425, -0.205308], [4.500425, 4.210075, 0.205308], [0.290338, 0.0, 2.053], [2.613162, 2.9035, 2.053], [1.306575, 1.596925, 4.311308], [4.210075, 1.306575, 3.900692], [1.596925, 4.500425, 4.311308], [4.500425, 4.210075, 3.900692], [-0.290338, 0.0, 6.159], [3.193838, 2.9035, 6.159], [0.0, 0.0, 0.0], [2.9035, 2.9035, 0.0], [0.0, 0.0, 4.106], [2.9035, 2.9035, 4.106], [2.9035, 0.0, 2.053], [0.0, 2.9035, 2.053], [2.9035, 0.0, 6.159], [0.0, 2.9035, 6.159]]}, "structure_after_relaxing_A": {"symbols": ["O", "O", "O", "O", "O", "O", "O", "O", "O", "O", "O", "O", "Zr", "Zr", "Zr", "Sn", "Sr", "Pb", "Sr", "Pb"], "cell": [[5.807, 0.0, 0.0], [-0.0, 5.807, 0.0], [0.003961, 0.004354, 8.210544]], "positions": [[1.259115, 1.655359, 7.875791], [4.113461, 1.213594, 0.25587], [1.6975, 4.59776, 7.954674], [4.551846, 4.155995, 0.334753], [0.402018, 0.074531, 2.056006], [2.509693, 2.95555, 2.070044], [1.333213, 1.597468, 4.443042], [4.16802, 1.288538, 3.838845], [1.642941, 4.522816, 4.371698], [4.477748, 4.213886, 3.767502], [5.408942, -0.070177, 6.154537], [3.301268, 2.855803, 6.1405], [0.0, -0.0, 0.0], [2.9035, 2.9035, -0.0], [0.00198, 0.002177, 4.105272], [2.90548, 2.905677, 4.105272], [2.925491, -0.14113, 2.068016], [-0.048774, 2.820971, 2.070318], [2.88547, 0.145484, 6.142527], [0.052734, 2.990383, 6.140226]]}}], "superlattice": {"thicknesses_A": {"BaZrO₃": 23.5, "Sr₀.₅Pb₀.₅Zr₀.₇₅Sn₀.₂₅O₃": 26.7}, "atoms_held": [1, 3, 6, 8, 11, 14, 17, 20, 23, 26, 29, 31, 34, 36, 39, 42, 45, 48, 51, 53, 56, 59, 63, 66, 70, 73, 76, 79, 82, 85, 89, 92, 95, 98, 102, 105, 108, 111, 115, 118], "structure_before_relaxing_A": {"symbols": ["O", "O", "O", "O", "O", "O", "O", "O", "O", "O", "O", "O", "O", "O", "O", "O", "O", "O", "O", "O", "O", "O", "O", "O", "O", "O", "O", "O", "O", "O", "O", "O", "O", "Zr", "Zr", "Zr", "Zr", "Zr", "Zr", "Zr", "Zr", "Zr", "Zr", "Zr", "Ba", "Ba", "Ba", "Ba", "Ba", "Ba", "Ba", "Ba", "Ba", "Ba", "Ba", "O", "O", "O", "O", "O", "O", "O", "O", "O", "O", "O", "O", "O", "O", "O", "O", "O", "O", "O", "O", "O", "O", "O", "O", "O", "O", "O", "O", "O", "O", "O", "O", "O", "O", "O", "O", "O", "O", "O", "Zr", "Zr", "Zr", "Zr", "Zr", "Zr", "Zr", "Zr", "Zr", "Zr", "Sn", "Sn", "Sn", "Sr", "Sr", "Sr", "Pb", "Pb", "Pb", "Sr", "Sr", "Sr", "Sr", "Pb", "Pb", "Pb"], "cell": [[5.807, 0.0, 0.0], [0.0, 5.807, 0.0], [0.012873, 0.01409, 50.177507]], "positions": [[1.272384, 1.631132, 7.3e-05], [1.272384, 1.63111, 8.543069], [1.272384, 1.631088, 17.086065], [4.175884, 1.272346, 8.542923], [4.175884, 1.272324, 17.085919], [1.631116, 4.534632, 7.3e-05], [1.631116, 4.53461, 8.543069], [1.631116, 4.534588, 17.086065], [4.534616, 4.175846, 8.542923], [4.534616, 4.175824, 17.085919], [5.80709, 5.806995, 2.135749], [5.80709, 5.806973, 10.678745], [5.80709, 5.806951, 19.221741], [2.90341, 2.903495, 2.135749], [2.90341, 2.903473, 10.678745], [2.90341, 2.903451, 19.221741], [1.631116, 1.272357, 4.271426], [1.631116, 1.272335, 12.814422], [1.631116, 1.272313, 21.357418], [4.534616, 1.631121, 4.271571], [4.534616, 1.631099, 12.814567], [4.534616, 1.631077, 21.357563], [1.272384, 4.175857, 4.271426], [1.272384, 4.175835, 12.814422], [1.272384, 4.175813, 21.357418], [4.175884, 4.534621, 4.271571], [4.175884, 4.534599, 12.814567], [4.175884, 4.534577, 21.357563], [5.80691, 5.806984, 6.407247], [5.80691, 5.806962, 14.950243], [2.90359, 2.903484, 6.407247], [2.90359, 2.903462, 14.950243], [2.90359, 2.90344, 23.493239], [0.0, -0.0, -0.0], [5.807, 5.806978, 8.542996], [5.807, 5.806956, 17.085992], [2.9035, 2.903478, 8.542996], [2.9035, 2.903456, 17.085992], [5.807, 5.806989, 4.271498], [5.807, 5.806967, 12.814494], [5.807, 5.806945, 21.35749], [2.9035, 2.903489, 4.271498], [2.9035, 2.903467, 12.814494], [2.9035, 2.903445, 21.35749], [2.903546, 5.806995, 2.135749], [2.903546, 5.806973, 10.678745], [2.903546, 5.806951, 19.221741], [5.806954, 2.903495, 2.135749], [5.806954, 2.903473, 10.678745], [5.806954, 2.903451, 19.221741], [2.903454, 5.806984, 6.407247], [2.903454, 5.806962, 14.950243], [5.807046, 2.903484, 6.407247], [5.807046, 2.903462, 14.950243], [5.807046, 2.90344, 23.493239], [1.256144, 1.652033, 25.211122], [1.260105, 1.656387, 33.421666], [1.264066, 1.660741, 41.63221], [4.114451, 1.214622, 25.801745], [4.118412, 1.218976, 34.012289], [4.122373, 1.22333, 42.222833], [4.113461, 1.213594, 0.25587], [1.694529, 4.594434, 25.290005], [1.69849, 4.598788, 33.500549], [1.702451, 4.603142, 41.711093], [4.552836, 4.157023, 25.880628], [4.556797, 4.161377, 34.091172], [4.560758, 4.165731, 42.301716], [4.551846, 4.155995, 0.334753], [0.403008, 0.075559, 27.601881], [0.406969, 0.079913, 35.812425], [0.41093, 0.084267, 44.022969], [2.510683, 2.956578, 27.615919], [2.514644, 2.960932, 35.826463], [2.518605, 2.965286, 44.037007], [1.334203, 1.598496, 29.988917], [1.338164, 1.60285, 38.199461], [1.342125, 1.607204, 46.410005], [4.16901, 1.289566, 29.38472], [4.172971, 1.29392, 37.595264], [4.176932, 1.298274, 45.805808], [1.643931, 4.523844, 29.917573], [1.647892, 4.528198, 38.128117], [1.651853, 4.532552, 46.338661], [4.478738, 4.214914, 29.313377], [4.482699, 4.219268, 37.523921], [4.48666, 4.223622, 45.734465], [5.405971, 5.733497, 23.489868], [5.409932, 5.737851, 31.700412], [5.413893, 5.742205, 39.910956], [5.417854, 5.746559, 48.1215], [3.302258, 2.856831, 31.686375], [3.306219, 2.861185, 39.896919], [3.31018, 2.865539, 48.107463], [5.80799, 5.808028, 25.545875], [5.811951, 5.812382, 33.756419], [5.815912, 5.816736, 41.966963], [2.90449, 2.904528, 25.545875], [2.908451, 2.908882, 33.756419], [2.912412, 2.913236, 41.966963], [2.9035, 2.9035, 0.0], [5.80997, 5.810205, 29.651147], [5.813931, 5.814559, 37.861691], [5.817892, 5.818913, 46.072235], [2.90647, 2.906705, 29.651147], [2.910431, 2.911059, 37.861691], [2.914392, 2.915413, 46.072235], [2.926481, 5.666898, 27.613891], [2.930442, 5.671252, 35.824435], [2.934403, 5.675606, 44.034979], [5.759216, 2.821999, 27.616193], [5.763177, 2.826353, 35.826737], [5.767138, 2.830707, 44.037281], [2.882499, 0.142158, 23.477858], [2.88646, 0.146512, 31.688402], [2.890421, 0.150866, 39.898946], [2.894382, 0.15522, 48.10949], [0.053724, 2.991411, 31.686101], [0.057685, 2.995765, 39.896645], [0.061646, 3.000119, 48.107189]]}, "structure_after_relaxing_A": {"symbols": ["O", "O", "O", "O", "O", "O", "O", "O", "O", "O", "O", "O", "O", "O", "O", "O", "O", "O", "O", "O", "O", "O", "O", "O", "O", "O", "O", "O", "O", "O", "O", "O", "O", "Zr", "Zr", "Zr", "Zr", "Zr", "Zr", "Zr", "Zr", "Zr", "Zr", "Zr", "Ba", "Ba", "Ba", "Ba", "Ba", "Ba", "Ba", "Ba", "Ba", "Ba", "Ba", "O", "O", "O", "O", "O", "O", "O", "O", "O", "O", "O", "O", "O", "O", "O", "O", "O", "O", "O", "O", "O", "O", "O", "O", "O", "O", "O", "O", "O", "O", "O", "O", "O", "O", "O", "O", "O", "O", "O", "Zr", "Zr", "Zr", "Zr", "Zr", "Zr", "Zr", "Zr", "Zr", "Zr", "Sn", "Sn", "Sn", "Sr", "Sr", "Sr", "Pb", "Pb", "Pb", "Sr", "Sr", "Sr", "Sr", "Pb", "Pb", "Pb"], "cell": [[5.807, 0.0, 0.0], [0.0, 5.807, 0.0], [0.012873, 0.01409, 50.177507]], "positions": [[1.273755, 1.64749, -0.119562], [1.272384, 1.63111, 8.543069], [1.272334, 1.632376, 17.064955], [4.175884, 1.272346, 8.542923], [4.183357, 1.281591, 17.095647], [1.688679, 4.601018, -0.135215], [1.631116, 4.53461, 8.543069], [1.629898, 4.535165, 17.065259], [4.534616, 4.175846, 8.542923], [4.526597, 4.18546, 17.094929], [5.891042, 5.817116, 2.147072], [5.80709, 5.806973, 10.678745], [5.851276, 5.797879, 19.214441], [2.814152, 2.919671, 2.138586], [2.90341, 2.903473, 10.678745], [2.854297, 2.89604, 19.215014], [1.622581, 1.27901, 4.314868], [1.631116, 1.272335, 12.814422], [1.670609, 1.228677, 21.474958], [4.514769, 1.61148, 4.248444], [4.534616, 1.631099, 12.814567], [4.571582, 1.662748, 21.238089], [1.278022, 4.181578, 4.319336], [1.272384, 4.175835, 12.814422], [1.262184, 4.161921, 21.386763], [4.193208, 4.514609, 4.248386], [4.175884, 4.534599, 12.814567], [4.13066, 4.575677, 21.334642], [5.788955, 5.809992, 6.41234], [5.80691, 5.806962, 14.950243], [2.920432, 2.905735, 6.410734], [2.90359, 2.903462, 14.950243], [3.060695, 2.832183, 23.453246], [-0.019349, 0.037218, 0.01993], [5.807, 5.806978, 8.542996], [5.811081, 5.809249, 17.080898], [2.9035, 2.903478, 8.542996], [2.899805, 2.90488, 17.082472], [5.812341, 5.804861, 4.281225], [5.807, 5.806967, 12.814494], [5.801786, 5.811194, 21.346292], [2.896286, 2.902874, 4.277331], [2.9035, 2.903467, 12.814494], [2.916763, 2.901395, 21.351136], [2.900971, 5.805651, 2.153514], [2.903546, 5.806973, 10.678745], [2.904953, 5.811954, 19.222369], [5.808746, 2.895896, 2.166165], [5.806954, 2.903473, 10.678745], [5.810528, 2.915299, 19.193373], [2.905523, 5.802815, 6.410689], [2.903454, 5.806962, 14.950243], [5.803719, 2.898663, 6.41216], [5.807046, 2.903462, 14.950243], [5.817857, 2.920039, 23.435831], [1.247823, 1.641015, 25.416093], [1.260105, 1.656387, 33.421666], [1.276998, 1.642984, 41.644036], [4.096025, 1.157188, 25.689052], [4.118412, 1.218976, 34.012289], [4.103555, 1.202392, 42.208115], [4.122235, 1.226056, 0.120954], [1.72287, 4.588764, 25.288785], [1.69849, 4.598788, 33.500549], [1.685223, 4.58392, 41.690984], [4.599333, 4.096733, 25.735047], [4.556797, 4.161377, 34.091172], [4.568197, 4.157136, 42.267227], [4.606039, 4.119561, 0.159542], [0.352558, -0.188431, 27.607611], [0.406969, 0.079913, 35.812425], [0.381385, -0.109184, 44.021607], [2.577663, 3.012061, 27.626741], [2.514644, 2.960932, 35.826463], [2.570056, 2.997985, 44.032899], [1.359539, 1.564389, 29.93232], [1.338164, 1.60285, 38.199461], [1.388442, 1.569288, 46.348162], [4.158691, 1.276323, 29.401563], [4.172971, 1.29392, 37.595264], [4.174176, 1.29424, 45.861766], [1.609477, 4.488144, 29.958792], [1.647892, 4.528198, 38.128117], [1.643822, 4.528097, 46.33647], [4.465945, 4.220466, 29.361497], [4.482699, 4.219268, 37.523921], [4.496925, 4.218659, 45.790876], [5.593349, 5.80007, 23.448666], [5.408159, 5.6854, 31.703097], [5.413893, 5.742205, 39.910956], [5.486577, 5.661381, 48.126619], [3.303353, 2.847931, 31.693401], [3.306219, 2.861185, 39.896919], [3.270248, 2.905374, 48.106353], [5.836368, 5.813074, 25.538169], [5.811951, 5.812382, 33.756419], [5.80757, 5.850631, 41.9548], [2.896876, 2.879117, 25.555273], [2.908451, 2.908882, 33.756419], [2.913581, 2.921282, 41.962968], [2.912524, 2.935022, 0.004395], [5.795956, 5.85019, 29.663376], [5.813931, 5.814559, 37.861691], [5.837045, 5.88796, 46.067853], [2.912201, 2.910085, 29.664145], [2.910431, 2.911059, 37.861691], [2.901203, 2.925662, 46.070536], [2.909791, 5.698202, 27.600129], [2.930442, 5.671252, 35.824435], [2.925743, 5.713346, 44.054013], [5.802766, 3.059786, 27.619167], [5.763177, 2.826353, 35.826737], [5.775979, 3.072113, 44.050843], [2.950841, 0.033766, 23.437904], [2.882112, 0.145503, 31.686901], [2.890421, 0.150866, 39.898946], [2.902251, 0.153836, 48.114897], [0.048246, 3.066883, 31.680065], [0.057685, 2.995765, 39.896645], [-0.067105, 3.168798, 48.14521]]}}, "run_times": ["r²SCAN relaxation of a strained layer in the DFT code, 4 runs (20 atoms): 56 to 122 s each on 16 vCPUs (AMD EPYC).", "r²SCAN bands and permittivity of a strained layer in the DFT code, 2 runs (20 atoms): 106 to 185 s each on 16 vCPUs (AMD EPYC).", "r²SCAN, HSE06, dielectric-dependent hybrid and spin–orbit levels of a strained layer in the DFT code, 2 runs (20 atoms): 248 to 250 s each on 16 vCPUs (AMD EPYC).", "r²SCAN relaxation of the superlattice (120 atoms): 268 s on 16 vCPUs (AMD EPYC)."]}